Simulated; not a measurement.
{"formula": "CoGaGe", "space_group": "P4/nmm", "property": "core-level shift in X-ray photoemission", "of": {"line": "Ga 2p", "reference": "gallium, in space group 64"}, "method": {"name": "r²SCAN without spin–orbit coupling, with a core electron lifted to the Fermi level on one atom in a supercell of 48 atoms, and the valence electrons relaxed (ΔSCF). Our own script subtracts the reference crystal's result", "program": "VASP 6.6.1", "known_error": "Our only tests on magnets were ten lines of Fe, Co, Ni, NiO, Co₃Sn₂S₂, CuBi₂O₄ and VN (to which r²SCAN gives moments), of which divalent Cu's lay 1.5 eV below the measured one, and the others from 0.7 below to 0.4 above, while in ionic oxides without moments most lines were about 1 eV too high."}, "notes": ["A positive shift is a higher binding energy than the reference's. The initial-state part is from the level's depth in the ground state, and the screening part is positive where the hole is screened less well than in the reference. Satellites, vibrations and surfaces are left out.", "The level's depth is from the crystal's own cell, and the screening part from two runs of the supercell with the same settings, with the hole and without. There the hole's atom is a species of its own, and the others may have softer PAW files.", "The reference was calculated at its measured structure.", "The remaining notes are on the crystal's structure and ground state.", "r²SCAN can give a metal moments that are too large, or that the real one lacks, and can choose the wrong order."], "caution": "The crystal's structure or ground state is in some doubt; see the notes after the results.", "values": {"binding_energy_from_the_fermi_level_eV": 1116.37, "binding_energy_shift_eV": -0.03, "initial_state_part_eV": -0.16, "screening_part_eV": 0.14, "counted_from": "the Fermi level", "reference_counted_from": "the Fermi level"}, "structure": {"origin_choice": 2, "cell": {"a": 3.959, "c": 5.433}, "sites": [["Co", "2a", 0.75, 0.25, 0], ["Ga", "2c", 0.25, 0.25, 0.279], ["Ge", "2c", 0.25, 0.25, 0.7369]], "relaxed_in": "r²SCAN", "starting_structure": "a guess, made by putting other elements into another crystal's structure, and relaxing or resizing it with learned potentials"}, "ground_state": {"method": "r²SCAN", "program": "our DFT code", "energy_above_hull_meV_per_atom": 0, "magnetic_order": "antiferromagnetic", "kind_of_order_is_decided_in_this_method": false}, "notes_on_the_results": {"notes": ["The spins were started in the crystal's antiferromagnetic order. The reference, gallium, is calculated with no moments allowed, so any shift includes what the moments themselves do.", "The remaining notes are on the crystal's structure and ground state.", "Learned potentials relaxed some other structures of this formula and put them higher, and DFT didn't calculate them, so one may still be lower.", "The magnetic order is undecided, since the lowest states are too close to rank with confidence."]}, "run_times": {"this_property": ["VASP, r²SCAN ground state with its core levels, 2 runs: 2.0 min (4 atoms, 2,700 k-points) and 5.0 min (12 atoms, 486 k-points, spin-polarised) on 16 vCPUs.", "VASP, r²SCAN ΔSCF core-level binding energy from a ground state and a core-hole run, 2 runs (36 k-points): 2.7 min (32 atoms) and 7.9 min (48 atoms, spin-polarised) on 16 vCPUs (AMD EPYC).", "Together these used 4.7 vCPU-hours.", "Its runs, timed or not, include those on its reference."]}}